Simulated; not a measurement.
{"film": "amorphous InGaZnO₄ of low density (5.24 g/cm³)", "atoms_in_a_cell": {"In": 24, "Ga": 24, "Zn": 24, "O": 96}, "method": "Plane-wave PAW calculations in our DFT code, on periodic amorphous cells of about 72 metal atoms, which a learned potential quenched and r²SCAN relaxed. The other methods are single points there, and the nuclei are at rest. DD-PBE0 has 1/ε∞ of exact exchange, and HISS is a double range-separated hybrid. DD-RSH-CAM has Thomas and Fermi's range here, counting the d shells, which isn't fitted to ε(q) as the published method's is. In the gaps that share is 0.307 and that range 1.26 Å⁻¹, while for ε∞ DD-PBE0's share is 1.11 over r²SCAN's ε∞ of the cell. The structures are from the one k-point (¼, ¼, ¼), and the levels and masses from a 2×2×2 mesh that includes Γ. Permittivities are by perturbation theory, with the field on a shifted 2×2×2 mesh. The middle of the smooth cutoff is at 540 eV, or 510 in the hybrids and 570 in TASK, and the ageing's trials were at 330.", "film's_making": "The film is modelled by 8 cubic, periodic and stoichiometric cells of 168 atoms, with no surface and no hydrogen of their own. A learned potential cooled each from a melt, at 10 K/ps from 1,900 to 700 K, in a swollen box that it then released, which left it less dense, with wider voids. r²SCAN relaxed the cells to zero pressure, though a cube keeps a shear stress of about 1 GPa, and aged them: it put a vacancy (neutral, and +2) or a proton at each O, or a hydride beside each metal atom, relaxed, undid that and relaxed again, and kept any form that was over 0.04 eV lower with no O–O or metal–metal bond. A wider search can still find lower ones. A sputtered or ALD film isn't made so, and its structure may differ.", "definitions": "The gap is from the highest filled level to the lowest empty one. The former is a localised tail state, so it isn't a Tauc gap. An edge's zero is the electrostatic potential within 0.5 Å of the O nuclei, less the free atom's, as a mean. It depends on the PAW datasets, so only changes between films in one method mean anything. Those aren't band offsets, since the zero moves with O's neighbours, as a core level does. The mass is the mean of three at the conduction band's minimum, with no carriers. The ions' part is harmonic and at fixed strain, and one soft mode can raise it greatly, so a film's is its cells' median. A metal atom is bonded to each O within 2.65 Å for In, 2.4 for Ga and 2.5 for Zn. The number of atoms that a state is spread over is the inverse of the sum of their shares' squares. Bragg strength is the mean of the three largest |⟨exp(ik·r)⟩|², and crystal-like atoms are counted by Steinhardt's q₆, each for the more ordered of the cations and the anions. A cell that passed 0.35 or 25% was dropped.", "known_errors": "In one cell of InGaZnO₄, Γ alone gave gaps within 0.05 eV (1.1%) of this mesh's in r²SCAN, TASK, HSE06, PBE0, DD-RSH-CAM and G₀W₀, and finer meshes raised r²SCAN's ε∞ by 0.4%. G₀W₀'s gap there, at Γ, was 21% wider from HSE06 than from r²SCAN. Before any ageing, eight cells of InGaZnO₄ that were three times as large had mean gaps at Γ 11 ± 4% narrower in r²SCAN and 7 ± 2% in HSE06 than eight of this size (with standard errors). So the gap isn't converged in size, probably since a larger cell holds a deeper tail state. In r²SCAN those cells were 1.3 ± 0.8% denser, and their mean bonds 0.1 to 0.2% longer. For ten cells drawn at random across the films, r²SCAN in VASP (at 600 eV, with its own PAW datasets) gave gaps at Γ 1.2 to 2.7% narrower than our DFT code's, and pressures of 0.8 to 1.1 GPa, which our DFT code's stiffnesses turn into 0.8 to 1.2% more volume. With harder datasets, at 750 eV and Γ alone, one of them had −0.6 GPa.", "lab_check": "Against measured films, r²SCAN's densities of InGaZnO₄, In₂O₃ and Ga₂O₃ were 2.3% off and the peaks of six bond lengths 0.9% (root mean squares), within our bars of 5 and 2%. Ten measured gaps, of eight compositions from In:Ga:Zn 1:0:1 to Ga₂O₃, were compared with the nearest of ours. On average HSE06's were 21% too narrow, which misses our bar of 15%, r²SCAN's 56%, TASK's 25% and those of G₀W₀ on r²SCAN 6%, while HISS's were 8% too wide, DD-PBE0's 9% and DD-RSH-CAM's 34%. A measured gap is an extrapolated onset, which leaves out the tail states that set these. HSE06's changes with composition were off by 18% of the measured changes (0.14 eV), within our bar of 50%. With no bar set, for InGaZnO₄ and Ga₂O₃ the root of DD-PBE0's ε∞ was 3 to 5% under the refractive index at 620 to 980 nm, and that ε∞ with the ions' part was 1 and 10% over the static permittivity. The masses and edges weren't checked.", "cell": 5, "structure_in_r²SCAN": {"cube's_side_Å": 13.1922, "positions_Å": ["In 7.250 8.939 11.915", "In 7.319 11.538 5.534", "In 4.166 7.671 9.153", "In 1.035 9.262 10.180", "In 3.751 3.825 9.548", "In 4.080 0.573 1.957", "In 0.065 3.425 4.948", "In 1.494 5.664 2.459", "In 4.039 11.281 9.769", "In 5.206 1.595 11.766", "In 0.825 4.022 10.816", "In 8.772 6.396 9.531", "In 3.335 4.077 12.910", "In 10.887 6.481 2.176", "In 2.268 7.655 5.709", "In 11.662 11.552 9.177", "In 11.375 1.108 7.213", "In 2.281 0.528 4.751", "In 10.850 3.654 11.279", "In 4.872 11.256 3.688", "In 5.752 5.705 11.450", "In 4.483 11.410 13.116", "In 1.005 11.881 1.553", "In 11.560 0.490 0.580", "Ga 8.525 5.684 12.951", "Ga 12.999 0.943 10.278", "Ga 3.473 3.450 6.076", "Ga 7.210 4.144 5.361", "Ga 12.275 0.159 3.884", "Ga 9.712 0.544 10.829", "Ga 7.453 5.875 2.608", "Ga 2.549 8.980 2.792", "Ga 4.552 8.058 12.649", "Ga 8.245 1.478 6.102", "Ga 0.816 6.674 8.128", "Ga 9.320 9.043 7.112", "Ga 12.767 6.528 4.936", "Ga 5.636 8.677 6.010", "Ga 8.202 0.736 0.438", "Ga 9.893 3.328 1.098", "Ga 1.753 9.239 13.010", "Ga 6.840 9.653 8.706", "Ga 1.883 1.144 12.908", "Ga 9.183 3.418 8.724", "Ga 1.214 12.183 7.860", "Ga 9.249 13.153 3.361", "Ga 10.426 8.038 12.374", "Ga 12.262 10.400 12.415", "Zn 5.920 8.598 2.304", "Zn 0.675 3.416 7.859", "Zn 8.527 12.287 8.314", "Zn 1.017 2.118 2.348", "Zn 10.041 4.583 4.367", "Zn 10.660 11.549 5.861", "Zn 7.329 2.404 2.970", "Zn 11.870 6.186 9.880", "Zn 11.463 9.065 4.623", "Zn 4.407 6.252 1.712", "Zn 5.059 6.042 4.744", "Zn 6.858 12.127 11.165", "Zn 9.900 9.294 10.122", "Zn 8.337 8.699 3.938", "Zn 6.001 4.824 7.954", "Zn 4.066 3.343 3.054", "Zn 12.462 9.144 7.514", "Zn 12.930 3.953 0.768", "Zn 13.128 6.848 12.682", "Zn 5.453 1.292 4.917", "Zn 8.111 6.531 6.196", "Zn 0.767 10.846 4.927", "Zn 2.697 1.037 9.692", "Zn 7.200 11.168 1.424", "O 6.919 0.650 12.348", "O 5.200 3.752 11.881", "O 9.778 0.573 12.676", "O 0.379 1.452 4.186", "O 12.461 2.664 10.445", "O 7.253 4.283 3.541", "O 1.444 12.284 6.073", "O 12.286 11.714 0.473", "O 7.744 4.592 8.777", "O 11.492 2.684 0.364", "O 11.858 4.978 4.946", "O 0.112 11.912 3.418", "O 2.773 1.847 2.969", "O 6.067 11.060 9.555", "O 1.423 7.806 11.918", "O 7.683 13.119 6.856", "O 6.621 10.854 12.671", "O 4.259 7.667 5.366", "O 8.483 2.247 1.440", "O 1.676 3.809 6.200", "O 13.053 7.885 9.159", "O 4.132 4.388 4.632", "O 1.826 2.785 9.255", "O 5.360 12.117 1.647", "O 0.486 0.821 1.013", "O 4.264 9.569 2.670", "O 6.129 8.264 0.394", "O 5.786 6.705 2.981", "O 2.738 12.526 8.792", "O 9.471 2.195 7.340", "O 0.891 10.477 11.893", "O 2.688 4.842 11.039", "O 5.588 8.571 7.892", "O 7.968 8.782 9.861", "O 7.237 8.066 5.421", "O 4.988 5.716 9.470", "O 2.692 12.625 0.518", "O 6.706 2.499 5.928", "O 12.254 10.288 5.819", "O 11.487 13.133 10.656", "O 10.305 4.466 2.475", "O 2.543 7.156 7.786", "O 3.720 1.632 5.724", "O 12.889 5.922 1.210", "O 3.059 9.441 9.630", "O 8.903 4.764 5.796", "O 12.438 5.265 11.607", "O 5.457 1.960 2.898", "O 10.675 9.641 8.244", "O 12.438 2.750 6.797", "O 4.293 6.253 12.938", "O 9.543 2.273 10.205", "O 1.794 9.266 4.463", "O 9.179 11.738 4.557", "O 1.326 6.234 4.459", "O 8.910 6.929 3.121", "O 8.559 12.472 10.194", "O 3.559 9.572 12.781", "O 9.419 4.123 12.671", "O 3.650 1.835 0.042", "O 8.342 12.687 1.790", "O 6.336 5.546 6.182", "O 12.046 8.606 13.004", "O 7.202 9.909 2.903", "O 10.301 4.792 9.497", "O 13.083 0.207 8.521", "O 10.457 12.435 7.749", "O 3.096 12.350 3.421", "O 11.940 7.568 3.632", "O 8.644 1.477 4.265", "O 7.196 5.381 0.892", "O 0.423 3.866 2.796", "O 8.006 10.380 7.411", "O 5.524 10.434 5.562", "O 5.349 7.982 10.972", "O 6.114 12.789 4.375", "O 4.348 3.895 7.595", "O 0.201 5.149 8.864", "O 9.020 7.322 7.683", "O 1.373 0.668 11.200", "O 3.284 4.609 1.750", "O 1.427 9.808 1.530", "O 4.392 1.873 9.938", "O 7.740 6.358 11.417", "O 0.064 7.452 6.510", "O 11.336 0.123 5.403", "O 1.294 3.190 12.900", "O 9.236 9.376 12.212", "O 11.528 10.247 10.754", "O 10.433 7.350 10.601", "O 0.344 10.634 8.528", "O 10.949 0.428 2.614", "O 4.616 12.526 11.363", "O 2.698 7.311 2.025", "O 9.721 9.124 5.325", "O 9.928 6.741 0.356"], "greatest_shear_stress_from_being_held_cubic_GPa": 1.0}, "network_in_r²SCAN": {"percent_of_atoms_by_their_number_of_bonds": {"In": {"4": 4, "5": 71, "6": 25}, "Ga": {"4": 96, "5": 4}, "Zn": {"3": 8, "4": 75, "5": 17}, "O": {"2": 1, "3": 65, "4": 34}}, "bonds'_quartiles_Å": {"In–O": [2.089, 2.138, 2.217], "Ga–O": [1.825, 1.849, 1.873], "Zn–O": [1.931, 1.981, 2.037]}, "percent_of_linked_polyhedra_that_share": {"a corner": 84, "an edge": 16, "a face": 0}, "radius_of_a_cell's_widest_void_to_the_nuclei_Å": 3.0, "Bragg_strength": 0.18, "percent_of_crystal-like_atoms": 0, "mean_Bader_charges_e": {"In": 1.94, "Ga": 1.93, "Zn": 1.31, "O": -1.3}}, "edge_states_in_HSE06": {"highest_filled": {"atoms_that_it_is_spread_over": 16, "percent_on": {"In": 1, "Ga": 1, "Zn": 15, "O": 82}}, "lowest_empty": {"atoms_that_it_is_spread_over": 141, "percent_on": {"In": 24, "Ga": 12, "Zn": 13, "O": 51}}}, "warnings_on_these_values": ["permittivities: soft_polar_mode"], "values": {"gap, in eV": {"r²SCAN": 1.35, "TASK": 2.33, "HSE06": 2.49, "HISS": 3.38, "DD-PBE0": 3.74, "DD-RSH-CAM": 4.54, "G₀W₀ on r²SCAN": 3.03}, "valence edge against a reference at the O atoms, in eV": {"r²SCAN": -10.1, "TASK": -10.58, "HSE06": -10.95, "HISS": -11.96, "DD-PBE0": -11.78, "DD-RSH-CAM": -12.61}, "conduction edge against a reference at the O atoms, in eV": {"r²SCAN": -8.75, "TASK": -8.25, "HSE06": -8.46, "HISS": -8.58, "DD-PBE0": -8.04, "DD-RSH-CAM": -8.07}, "electron's effective mass, in m₀": {"r²SCAN": 0.258, "TASK": 0.321, "HSE06": 0.285}, "optical permittivity ε∞": {"r²SCAN": 3.81, "DD-PBE0": 3.38}, "ions' part of the static permittivity": {"r²SCAN": 7.0}, "density, in g/cm³": {"r²SCAN": 5.45}, "mean In–O bond, in Å": {"r²SCAN": 2.165}, "mean Ga–O bond, in Å": {"r²SCAN": 1.856}, "mean Zn–O bond, in Å": {"r²SCAN": 1.994}, "mean number of bonds of In": {"r²SCAN": 5.21}, "mean number of bonds of Ga": {"r²SCAN": 4.04}, "mean number of bonds of Zn": {"r²SCAN": 4.08}, "mean number of bonds of O": {"r²SCAN": 3.33}}, "ageing_in_r²SCAN": {"trials": 1235, "of_which_lowered_the_cell": 31, "lower_forms_taken": 22, "each_cell's_fall_in_energy_eV": [5.39], "like_trials_afterwards_at_random_sites": 24, "falls_of_over_0.04_eV_in_those": []}, "note_on_the_runs": "A run of the ageing, or of its test, holds dozens to hundreds of relaxations, of which only the longest gives the steps and atoms below. A figure in a warning there is one run's.", "run_times": ["anneals by molecular dynamics, and relaxations with a learned potential, and not DFT, 7 runs (168 atoms): 190 to 1,215 s each on one shared H100.", "r²SCAN relaxation of the atoms and the volume, in our DFT code, 5 runs (168 atoms): 10 to 16 s each on one H200.", "r²SCAN relaxations that age the cell, in our DFT code, 4 runs (167 to 169 atoms): 1,211 to 1,223 s each on one H200.", "permittivities by perturbation theory, in r²SCAN and then DD-PBE0, in our DFT code (168 atoms): 184 s on one H200.", "single points in r²SCAN, TASK, HSE06, HISS, DD-PBE0, DD-RSH-CAM, with the search for lower states, in our DFT code (168 atoms): 221 s on one H200.", "G₀W₀ on r²SCAN, in our DFT code (168 atoms): 47 s on one H200.", "effective masses by perturbation theory, in r²SCAN, TASK and HSE06, in our DFT code (168 atoms): 25 s on one H200.", "r²SCAN relaxations that test the cell's ageing, in our DFT code (167 atoms): 95 s on one H200."]}